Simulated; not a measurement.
{"formula": "Cs6H2BrF3", "space_group": "C2/m", "property": "spin–orbit splittings at the band edges", "method": {"name": "r²SCAN with spin–orbit coupling", "program": "dft", "known_error": "In our tests on 11 semiconductors with no atom heavier than tellurium, r²SCAN's split-off energies were typically 5% under the measured ones (in Carrier and Wei, arXiv:cond-mat/0403409), while its gaps are usually too narrow, and its spin splittings have had only one test against measurement (Sakano et al., arXiv:1205.3005)."}, "notes": ["The bands, and so the gap, were made self-consistent with spin–orbit coupling, with no atom moved.", "The crystal has an inversion, which with time reversal keeps every level twofold, so no band's spins are split.", "Coordinates of k are in the reciprocal axes of the conventional cell.", "The remaining notes are on the crystal's structure and ground state.", "The gap in r²SCAN+rVV10 is typically 20 to 30% too narrow, by our tests."], "values": {"r²SCAN_gap_without_the_coupling_eV": 3.71, "r²SCAN_gap_with_the_coupling_eV": 3.71, "valence_top_at": "near k = (0.42, 0.44, 0.42)", "conduction_bottom_at": "zone-boundary point k = (1, 0, 0)", "valence_spin_splitting_meV": 0, "valence_spin_splitting_coefficient_α_eV_Å": 0, "conduction_spin_splitting_meV": 0, "conduction_spin_splitting_coefficient_α_eV_Å": 0}, "structure": {"cell": {"a": 19.545, "b": 4.41, "c": 9.041, "beta": 104.67}, "sites": [["Cs", "4i", 0.1634, 0, 0.5893], ["Cs", "4i", 0.1805, 0, 0.0806], ["Cs", "4i", 0.4939, 0, 0.2858], ["H", "4i", 0.3305, 0, 0.6635], ["Br", "2a", 0, 0, 0], ["F", "2c", 0, 0, 0.5], ["F", "4i", 0.335, 0, 0.1736]], "relaxed_in": "r²SCAN+rVV10", "starting_structure": "a calculated one from the Alexandria database"}, "ground_state": {"method": "r²SCAN+rVV10", "program": "dft", "energy_above_hull_meV_per_atom": 45, "magnetic_order": "none"}, "notes_on_the_results": {"notes": ["Without the coupling, neither edge is a threefold level that lies clear of the other bands, so no split-off energy is given."]}, "run_times": {"this_property": ["r²SCAN single point, 2 runs (12 atoms): 11 s (24 k-points) and 18 s (108 k-points) on 4 vCPUs (Intel Xeon).", "r²SCAN single point with band energies (12 atoms, 24 k-points, bands at 66 k-points): 11 s on 16 vCPUs (Intel Xeon).", "r²SCAN single point with band energies (12 atoms, 24 k-points, bands at 42 k-points): 26 s on 4 vCPUs (Intel Xeon).", "r²SCAN+SOC single point with band energies (12 atoms, 24 k-points, with a search for the band edges over many further k-points): 23 s on 16 vCPUs (Intel Xeon).", "Together these used 13 vCPU-minutes."]}}